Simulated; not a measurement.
{"formula": "La4PSe3", "space_group": "Cmmm", "property": "optical response and colour of a metal", "method": {"name": "r²SCAN+rVV10", "program": "dft", "known_error": "In our tests on 21 metals, its reflectance near 633 nm missed the measured one by 4 percentage points in the median, but by 19 to 28 in copper, TiN and AuAl₂, and in an earlier test by 38 in VN."}, "notes": ["The spectrum is that of independent particles, without local fields or spin–orbit coupling. The free electrons' damping isn't calculated, but taken as 0.1 eV. The transitions between bands are smeared by 0.1 eV, and their lifetimes, which would smooth peaks and dips, are left out.", "A reflectance is a flat surface's at normal incidence, and the colour is that of its mirror reflection in daylight. They and ε are means over polarisations. The film is free-standing and has that mean ε, and the sunlight is AM1.5G. The sphere is far smaller than the wavelength, and a value for a range is a mean over photon energy. The dip is the lowest clear local minimum from 390 to 750 nm, and its place is only rough.", "r²SCAN+rVV10 misplaces the f levels of La, so the transitions from or to them are unreliable.", "The lowest plasmon is taken as the first energy at which ε₁ rises through zero with an ε₂ under 2, or under 5 if that zero is sharp. The strongest peak of energy loss can lie far higher."], "values": {"unscreened_plasma_energy_of_free_electrons_eV": 3.79, "least_unscreened_plasma_energy_over_polarisations_eV": 3.56, "polarisation_of_plasmon_and_onset": "along c", "lowest_plasmon_eV": 1.85, "interband_onset_eV": null, "width_of_clear_window_above_plasmon_eV": 0.0, "reflectance_percent": {"450 nm": 21, "550 nm": 13, "633 nm": 9, "650 nm": 12}, "permittivity_at_633_nm": {"ε1": 1.1, "ε2": 1.6}, "dip_in_reflectance": {"wavelength_nm": 620, "reflectance_percent": 8}, "interband_ε2": {"0.5 eV": 47, "0.75 eV": 10, "1 eV": 3.7, "1.25 eV": 2.0, "1.5 eV": 1.4, "2 eV": 1.4, "3 eV": 3.6, "5 eV": 6.9}, "colour_CIELAB": {"L*": 43, "a*": -4, "b*": -16, "C*": 17}, "sunlight_absorbed_by_an_opaque_piece_percent": 51, "daylight_through_a_10_nm_film_percent": 78, "width_of_hyperbolic_range_eV": 0.0, "absorption_of_a_small_sphere_in_water_um2_per_um3": {"400 to 700 nm": 14, "700 to 1350 nm": 29}, "mean_interband_ε2_from_800_to_2500_nm": 8.2}, "structure": {"cell": {"a": 8.618, "b": 12.162, "c": 4.277}, "sites": [["La", "4g", 0.2636, 0, 0], ["La", "4j", 0, 0.2581, 0.5], ["P", "2c", 0.5, 0, 0.5], ["Se", "2d", 0, 0, 0.5], ["Se", "4e", 0.25, 0.25, 0]], "relaxed_in": "r²SCAN+rVV10", "starting_structure": "a calculated one from the Open Quantum Materials Database"}, "ground_state": {"method": "r²SCAN+rVV10", "program": "dft", "energy_above_hull_meV_per_atom": 2, "magnetic_order": "none"}, "notes_on_the_results": {"notes": ["The free electrons' plasma energy is 3.79 eV (3.6 along a, 3.8 along b and 4.0 along c). The plasmon is given for light polarised along c, where the crystal conducts best. With the transitions between bands, the lowest plasmon lies at 1.85 eV, where that polarisation's ε₁ rises through zero and ε₂, with the free electrons' part, is 1.6. By axis, the lowest plasmons are: 1.83 eV along a, 1.84 eV along b and 1.85 eV along c.", "Up to 8 eV, the mean ε₂ of the transitions between bands has local peaks of 3.9 at 2.8 eV and 9.2 at 5.5 eV. For light polarised along c, the ε₂ of the transitions between bands is already over 1 at 0.3 eV, the lowest energy that is looked at, so no onset is given. It is over 1 at the plasmon, so no clear window, in which it would stay under 1, opens there.", "Between 0.5 and 5 eV, a small sphere of it in water absorbs with its most prominent peak at 1.55 eV, where its cross-section for each volume is 98 μm² per μm³ and ε is −3.5 + 1.5i. The sphere's plasmon needs ε₁ near −3.5 and a small ε₂.", "From 6.75 eV to 6.94 eV, ε₁ is negative for one polarisation and positive for another. But to count as hyperbolic it has to be larger in size than ε₂ in both, and no such range is 0.05 eV wide. Within that stretch it comes nearest at 6.84 eV, where ε is 0.56 + 8.2i along a, −0.52 + 8.0i along b and −0.61 + 8.2i along c."]}, "run_times": {"this_property": ["r²SCAN+rVV10 single point with independent-particle optics (8 atoms, 250 k-points, 160 bands, k·p interpolation between the k-points): 2.0 min on 4 vCPUs (AMD EPYC)."]}}